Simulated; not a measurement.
{"formula": "Cs2PtU3O12", "space_group": "R-3m", "property": "spin–orbit splittings at the band edges", "method": {"name": "r²SCAN with spin–orbit coupling", "program": "dft", "known_error": "In our tests on 11 semiconductors with no atom heavier than tellurium, r²SCAN's split-off energies were typically 5% under the measured ones (in Carrier and Wei, arXiv:cond-mat/0403409), while its gaps are usually too narrow, and its spin splittings have had only one test against measurement (Sakano et al., arXiv:1205.3005)."}, "notes": ["The bands, and so the gap, were made self-consistent with spin–orbit coupling, with no atom moved.", "The crystal has an inversion, which with time reversal keeps every level twofold, so no band's spins are split.", "Coordinates of k are in the reciprocal axes of the conventional cell.", "The remaining notes are on the crystal's structure and ground state.", "Where empty 5f levels set the gap, that in r²SCAN can be far narrower than a hybrid functional's, and we haven't tested it against measurement.", "With spin–orbit coupling a gap in r²SCAN is usually too narrow, so it needn't be nearer the real one than the gap without."], "values": {"r²SCAN_gap_without_the_coupling_eV": 1.49, "r²SCAN_gap_with_the_coupling_eV": 1.25, "valence_top_at": "Γ", "conduction_bottom_at": "Γ", "valence_spin_splitting_meV": 0, "valence_spin_splitting_coefficient_α_eV_Å": 0, "conduction_spin_splitting_meV": 0, "conduction_spin_splitting_coefficient_α_eV_Å": 0}, "structure": {"cell": {"a": 7.887, "c": 18.059}, "sites": [["Cs", "6c", 0, 0, 0.3716], ["Pt", "3a", 0, 0, 0], ["U", "9d", 0.5, 0, 0.5], ["O", "18h", 0.1201, 0.8799, 0.9385], ["O", "18h", 0.1267, 0.8733, 0.194]], "relaxed_in": "r²SCAN", "starting_structure": "a calculated one from the Alexandria database"}, "ground_state": {"method": "r²SCAN", "program": "dft", "energy_above_hull_meV_per_atom": 0, "magnetic_order": "none"}, "notes_on_the_results": {"notes": ["Without the coupling, the valence edge at the zone-boundary point k = (0, 0, 1.5) has three levels within 504 meV. With it, the second pair of levels there lies 435 meV lower than the first, and the third 769 meV lower. The closest fit to one threefold level has a split-off energy of 425 meV. That doesn't count as a value, since levels so far apart may be unrelated, and fit by chance.", "Without the coupling, the conduction edge isn't a threefold level that lies clear of the other bands, so it gets no split-off energy."]}, "run_times": {"this_property": ["r²SCAN+SOC single point with band energies (18 atoms, 3×3×3 k-mesh, with a search for the band edges over many further k-points): 7 s on 16 vCPUs (AMD EPYC)."]}}